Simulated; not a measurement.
{"material": "amorphous Si₀.₈Sc₀.₂O₁.₉ on 4H-SiC", "family": "amorphous insulators on GaN and silicon carbide", "design": {"channel": "4H-SiC", "host": "Si", "guest": "Sc", "share": 0.2, "nitrogen": 0}, "what": "one periodic stack of amorphous Si₀.₈Sc₀.₂O₁.₉ and 4H-SiC(0001), with two interfaces", "formula": "Sc8C120H24O88Si152", "method": "Quenched from the melt with the learned potential PET-MAD, and partly relaxed in r²SCAN with the channel's inner planes held. The barriers use this stack's line-up, HSE06 edges for the channel, and dielectric-dependent PBE0 edges for the vibrating glass. The channel is two mirrored halves, whose backs are capped with hydrogen and face each other across a gap.", "check_against_measurements": {"summary": "Barriers for holes were compared with 18 photoemission values from three groups, mostly of simple oxides on GaN. A change of insulator within one group's values was 0.63 eV off, against 1.03 eV for predicting no change, but among the metal oxides alone it was hardly better than predicting no change. Barriers for electrons failed the same check (1.6 eV off, no better than no change), and oxynitrides, the interface's own dipole and the other properties are unchecked.", "properties": {"barrier for holes": {"bar": "missed, with an error in a change of 0.63 eV, where 0.5 was allowed and predicting no change gives 1.03", "least_change_taken_as_resolved": "0.65 eV"}}, "failed": {"barrier for electrons": "an error in a change of 1.63 eV, against a bar of 0.50 and 1.60 for predicting no change"}}, "known_limit": "Against 12 measured cases on GaN and SiC, ten of this method's conduction edges were within about 0.8 eV, as often high as low. MgO's was about 3 eV too low, and that of an oxide of Al and Ti 1.5 eV too high. So a change in the barrier for electrons between insulators was no better than predicting none.", "caveats": ["By our own rule, a cell is partly crystallised if its cations' strongest Bragg peak is over half a perfect crystal's. Glassy ones have 0.15 to 0.4 of it, and some lie between.", "The hybrid's gaps of these glasses can miss those of real films by about 2 eV either way. Silica's is 9.9 eV against a measured 8.9 (Afanas'ev and Stesmans, 2000), and MgO's barriers on GaN are 2.3 eV for holes and 0.1 for electrons, against a measured 1.2 and 2.8 (Supardan and colleagues, 2019)."], "against_photoemission": "This very pair wasn't compared. In the check's SiO₂ on 4H-SiC, the insulator's conduction edge over the channel's valence edge is 0.13 eV above one group's measured value, and the barrier for holes is 0.88 eV above one group's measured value. This design may miss by another amount.", "quench_ps": 13.8, "partly_crystallised": false, "strongest_bragg_peak_of_the_cations": 0.274, "barriers_ev": {"electrons": 1.982, "holes": 3.934}, "r2scan_gap_at_one_k_point_ev": 2.42, "largest_force_left_ev_angstrom": 0.118, "structure_from_learned_potential": {"lattice_angstrom": [[9.228, 5.328, 0.0], [-9.228, 5.328, 0.0], [0.0, 0.0, 49.067]], "sites_fractional": [["Si", 0.9985, 0.504, 0.5593], ["Si", 0.1612, 0.8321, 0.5591], ["Si", 0.0011, 0.0014, 0.5597], ["Si", 0.1692, 0.3342, 0.5614], ["Si", 0.3368, 0.6691, 0.5579], ["Si", 0.3328, 0.1672, 0.5604], ["Si", 0.5017, 0.5036, 0.5585], ["Si", 0.669, 0.8364, 0.557], ["Si", 0.5022, 0.0037, 0.5588], ["Si", 0.6679, 0.3332, 0.5578], ["Si", 0.832, 0.6683, 0.5565], ["Si", 0.8306, 0.1659, 0.5577], ["C", 0.1678, 0.6681, 0.5464], ["C", 0.3315, 0.9989, 0.5472], ["C", 0.1675, 0.1694, 0.5467], ["C", 0.3322, 0.4991, 0.546], ["C", 0.5012, 0.837, 0.5452], ["C", 0.5001, 0.3349, 0.5469], ["C", 0.6664, 0.668, 0.5446], ["C", 0.8357, 0.002, 0.5457], ["C", 0.666, 0.1673, 0.5441], ["C", 0.833, 0.5004, 0.545], ["C", 0.9997, 0.8355, 0.5449], ["C", 0.0019, 0.336, 0.548], ["Si", 0.1668, 0.667, 0.5075], ["Si", 0.3326, 0.9996, 0.5079], ["Si", 0.1669, 0.1676, 0.508], ["Si", 0.3325, 0.4989, 0.5075], ["Si", 0.5001, 0.8344, 0.507], ["Si", 0.4996, 0.3335, 0.5077], ["Si", 0.6664, 0.6666, 0.5067], ["Si", 0.8339, 0.0003, 0.5072], ["Si", 0.6663, 0.1665, 0.5066], ["Si", 0.8333, 0.4997, 0.5069], ["Si", 0.0003, 0.8343, 0.507], ["Si", 0.0009, 0.3342, 0.5081], ["C", 0.1667, 0.5, 0.4945], ["C", 0.3333, 0.8333, 0.4945], ["C", 0.1667, 1.0, 0.4945], ["C", 0.3333, 0.3333, 0.4945], ["C", 0.5, 0.6667, 0.4945], ["C", 0.5, 0.1667, 0.4945], ["C", 0.6667, 0.5, 0.4945], ["C", 0.8333, 0.8333, 0.4945], ["C", 0.6667, 1.0, 0.4945], ["C", 0.8333, 0.3333, 0.4945], ["C", 0.0, 0.6667, 0.4945], ["C", 0.0, 0.1667, 0.4945], ["Si", 0.1667, 0.5, 0.4559], ["Si", 0.3333, 0.8333, 0.4559], ["Si", 0.1667, 1.0, 0.4559], ["Si", 0.3333, 0.3333, 0.4559], ["Si", 0.5, 0.6667, 0.4559], ["Si", 0.5, 0.1667, 0.4559], ["Si", 0.6667, 0.5, 0.4559], ["Si", 0.8333, 0.8333, 0.4559], ["Si", 0.6667, 1.0, 0.4559], ["Si", 0.8333, 0.3333, 0.4559], ["Si", 0.0, 0.6667, 0.4559], ["Si", 0.0, 0.1667, 0.4559], ["C", 0.1667, 0.6667, 0.443], ["C", 0.3333, 0.0, 0.443], ["C", 0.1667, 0.1667, 0.443], ["C", 0.3333, 0.5, 0.443], ["C", 0.5, 0.8333, 0.443], ["C", 0.5, 0.3333, 0.443], ["C", 0.6667, 0.6667, 0.443], ["C", 0.8333, 0.0, 0.443], ["C", 0.6667, 0.1667, 0.443], ["C", 0.8333, 0.5, 0.443], ["C", 0.0, 0.8333, 0.443], ["C", 0.0, 0.3333, 0.443], ["Si", 0.1667, 0.6667, 0.4046], ["Si", 0.3333, 0.0, 0.4046], ["Si", 0.1667, 0.1667, 0.4046], ["Si", 0.3333, 0.5, 0.4046], ["Si", 0.5, 0.8333, 0.4046], ["Si", 0.5, 0.3333, 0.4046], ["Si", 0.6667, 0.6667, 0.4046], ["Si", 0.8333, 0.0, 0.4046], ["Si", 0.6667, 0.1667, 0.4046], ["Si", 0.8333, 0.5, 0.4046], ["Si", 0.0, 0.8333, 0.4046], ["Si", 0.0, 0.3333, 0.4046], ["C", 1.0, 0.5, 0.3918], ["C", 0.1667, 0.8333, 0.3918], ["C", 0.0, 0.0, 0.3918], ["C", 0.1667, 0.3333, 0.3918], ["C", 0.3333, 0.6667, 0.3918], ["C", 0.3333, 0.1667, 0.3918], ["C", 0.5, 0.5, 0.3918], ["C", 0.6667, 0.8333, 0.3918], ["C", 0.5, 1.0, 0.3918], ["C", 0.6667, 0.3333, 0.3918], ["C", 0.8333, 0.6667, 0.3918], ["C", 0.8333, 0.1667, 0.3918], ["Si", 1.0, 0.5, 0.3533], ["Si", 0.1667, 0.8333, 0.3533], ["Si", 0.0, 0.0, 0.3533], ["Si", 0.1667, 0.3333, 0.3533], ["Si", 0.3333, 0.6667, 0.3533], ["Si", 0.3333, 0.1667, 0.3533], ["Si", 0.5, 0.5, 0.3533], ["Si", 0.6667, 0.8333, 0.3533], ["Si", 0.5, 1.0, 0.3533], ["Si", 0.6667, 0.3333, 0.3533], ["Si", 0.8333, 0.6667, 0.3533], ["Si", 0.8333, 0.1667, 0.3533], ["C", 0.1667, 0.6667, 0.3404], ["C", 0.3333, 0.0, 0.3404], ["C", 0.1667, 0.1667, 0.3404], ["C", 0.3333, 0.5, 0.3404], ["C", 0.5, 0.8333, 0.3404], ["C", 0.5, 0.3333, 0.3404], ["C", 0.6667, 0.6667, 0.3404], ["C", 0.8333, 0.0, 0.3404], ["C", 0.6667, 0.1667, 0.3404], ["C", 0.8333, 0.5, 0.3404], ["C", 0.0, 0.8333, 0.3404], ["C", 0.0, 0.3333, 0.3404], ["H", 0.1667, 0.6667, 0.3186], ["H", 0.3333, 0.0, 0.3186], ["H", 0.1667, 0.1667, 0.3186], ["H", 0.3333, 0.5, 0.3186], ["H", 0.5, 0.8333, 0.3186], ["H", 0.5, 0.3333, 0.3186], ["H", 0.6667, 0.6667, 0.3186], ["H", 0.8333, 0.0, 0.3186], ["H", 0.6667, 0.1667, 0.3186], ["H", 0.8333, 0.5, 0.3186], ["H", 0.0, 0.8333, 0.3186], ["H", 0.0, 0.3333, 0.3186], ["Si", 0.0013, 0.5048, 0.9999], ["Si", 0.1663, 0.8356, 0.0023], ["Si", 0.0007, 0.002, 0.0007], ["Si", 0.1673, 0.3345, 0.0004], ["Si", 0.3307, 0.6698, 0.0002], ["Si", 0.3307, 0.1683, 0.0023], ["Si", 0.5, 0.5009, 0.9998], ["Si", 0.6652, 0.8333, 0.9998], ["Si", 0.4996, 0.0077, 0.9985], ["Si", 0.6653, 0.3339, 0.9994], ["Si", 0.8342, 0.669, 0.9999], ["Si", 0.8337, 0.1642, 0.9971], ["C", 0.1655, 0.6678, 0.0145], ["C", 0.3341, 0.0027, 0.0134], ["C", 0.1648, 0.1686, 0.0146], ["C", 0.3331, 0.5027, 0.0122], ["C", 0.4989, 0.8382, 0.0114], ["C", 0.5, 0.3343, 0.013], ["C", 0.6662, 0.6674, 0.0133], ["C", 0.833, 0.001, 0.0121], ["C", 0.6693, 0.1683, 0.0116], ["C", 0.8324, 0.5002, 0.012], ["C", 0.9994, 0.8356, 0.0132], ["C", 0.9983, 0.3339, 0.011], ["Si", 0.1664, 0.6665, 0.052], ["Si", 0.334, 0.0004, 0.0517], ["Si", 0.1661, 0.167, 0.0521], ["Si", 0.3334, 0.5006, 0.0511], ["Si", 0.4997, 0.8345, 0.0507], ["Si", 0.5005, 0.3339, 0.0514], ["Si", 0.6666, 0.6668, 0.0513], ["Si", 0.8332, 0.0004, 0.0509], ["Si", 0.6676, 0.1667, 0.0507], ["Si", 0.833, 0.4999, 0.051], ["Si", 0.9995, 0.8337, 0.0516], ["Si", 0.9991, 0.333, 0.0506], ["C", 0.1667, 0.5, 0.064], ["C", 0.3333, 0.8333, 0.064], ["C", 0.1667, 1.0, 0.064], ["C", 0.3333, 0.3333, 0.064], ["C", 0.5, 0.6667, 0.064], ["C", 0.5, 0.1667, 0.064], ["C", 0.6667, 0.5, 0.064], ["C", 0.8333, 0.8333, 0.064], ["C", 0.6667, 1.0, 0.064], ["C", 0.8333, 0.3333, 0.064], ["C", 0.0, 0.6667, 0.064], ["C", 0.0, 0.1667, 0.064], ["Si", 0.1667, 0.5, 0.1026], ["Si", 0.3333, 0.8333, 0.1026], ["Si", 0.1667, 1.0, 0.1026], ["Si", 0.3333, 0.3333, 0.1026], ["Si", 0.5, 0.6667, 0.1026], ["Si", 0.5, 0.1667, 0.1026], ["Si", 0.6667, 0.5, 0.1026], ["Si", 0.8333, 0.8333, 0.1026], ["Si", 0.6667, 1.0, 0.1026], ["Si", 0.8333, 0.3333, 0.1026], ["Si", 0.0, 0.6667, 0.1026], ["Si", 0.0, 0.1667, 0.1026], ["C", 0.1667, 0.6667, 0.1155], ["C", 0.3333, 0.0, 0.1155], ["C", 0.1667, 0.1667, 0.1155], ["C", 0.3333, 0.5, 0.1155], ["C", 0.5, 0.8333, 0.1155], ["C", 0.5, 0.3333, 0.1155], ["C", 0.6667, 0.6667, 0.1155], ["C", 0.8333, 0.0, 0.1155], ["C", 0.6667, 0.1667, 0.1155], ["C", 0.8333, 0.5, 0.1155], ["C", 0.0, 0.8333, 0.1155], ["C", 0.0, 0.3333, 0.1155], ["Si", 0.1667, 0.6667, 0.154], ["Si", 0.3333, 0.0, 0.154], ["Si", 0.1667, 0.1667, 0.154], ["Si", 0.3333, 0.5, 0.154], ["Si", 0.5, 0.8333, 0.154], ["Si", 0.5, 0.3333, 0.154], ["Si", 0.6667, 0.6667, 0.154], ["Si", 0.8333, 0.0, 0.154], ["Si", 0.6667, 0.1667, 0.154], ["Si", 0.8333, 0.5, 0.154], ["Si", 0.0, 0.8333, 0.154], ["Si", 0.0, 0.3333, 0.154], ["C", 1.0, 0.5, 0.1667], ["C", 0.1667, 0.8333, 0.1667], ["C", 0.0, 0.0, 0.1667], ["C", 0.1667, 0.3333, 0.1667], ["C", 0.3333, 0.6667, 0.1667], ["C", 0.3333, 0.1667, 0.1667], ["C", 0.5, 0.5, 0.1667], ["C", 0.6667, 0.8333, 0.1667], ["C", 0.5, 1.0, 0.1667], ["C", 0.6667, 0.3333, 0.1667], ["C", 0.8333, 0.6667, 0.1667], ["C", 0.8333, 0.1667, 0.1667], ["Si", 1.0, 0.5, 0.2053], ["Si", 0.1667, 0.8333, 0.2053], ["Si", 0.0, 0.0, 0.2053], ["Si", 0.1667, 0.3333, 0.2053], ["Si", 0.3333, 0.6667, 0.2053], ["Si", 0.3333, 0.1667, 0.2053], ["Si", 0.5, 0.5, 0.2053], ["Si", 0.6667, 0.8333, 0.2053], ["Si", 0.5, 1.0, 0.2053], ["Si", 0.6667, 0.3333, 0.2053], ["Si", 0.8333, 0.6667, 0.2053], ["Si", 0.8333, 0.1667, 0.2053], ["C", 0.1667, 0.6667, 0.2181], ["C", 0.3333, 0.0, 0.2181], ["C", 0.1667, 0.1667, 0.2181], ["C", 0.3333, 0.5, 0.2181], ["C", 0.5, 0.8333, 0.2181], ["C", 0.5, 0.3333, 0.2181], ["C", 0.6667, 0.6667, 0.2181], ["C", 0.8333, 0.0, 0.2181], ["C", 0.6667, 0.1667, 0.2181], ["C", 0.8333, 0.5, 0.2181], ["C", 0.0, 0.8333, 0.2181], ["C", 0.0, 0.3333, 0.2181], ["H", 0.1667, 0.6667, 0.2399], ["H", 0.3333, 0.0, 0.2399], ["H", 0.1667, 0.1667, 0.2399], ["H", 0.3333, 0.5, 0.2399], ["H", 0.5, 0.8333, 0.2399], ["H", 0.5, 0.3333, 0.2399], ["H", 0.6667, 0.6667, 0.2399], ["H", 0.8333, 0.0, 0.2399], ["H", 0.6667, 0.1667, 0.2399], ["H", 0.8333, 0.5, 0.2399], ["H", 0.0, 0.8333, 0.2399], ["H", 0.0, 0.3333, 0.2399], ["Si", 0.17, 0.1674, 0.9565], ["Sc", 0.6669, 0.4806, 0.847], ["O", 0.3094, 0.2565, 0.7439], ["O", 0.5166, 0.6996, 0.6347], ["O", 0.5946, 0.6772, 0.9089], ["O", 0.888, 0.4337, 0.6635], ["O", 0.0549, 0.2226, 0.7897], ["O", 0.3477, 0.032, 0.7379], ["O", 0.4996, 0.0383, 0.9652], ["O", 0.143, 0.3995, 0.8546], ["Si", 0.3251, 0.8657, 0.7469], ["Si", 0.3406, 0.2106, 0.9074], ["O", 0.3494, 0.0246, 0.8365], ["Si", 0.1654, 0.6834, 0.956], ["O", 0.6683, 0.1772, 0.7583], ["O", 0.6368, 0.7816, 0.7185], ["Si", 0.6076, 0.8443, 0.9026], ["O", 0.3063, 0.6734, 0.967], ["O", 0.8394, 0.6649, 0.5897], ["O", 0.0896, 0.8537, 0.8568], ["O", 0.4236, 0.6926, 0.6823], ["Sc", 0.946, 0.0626, 0.767], ["O", 0.4635, 0.2043, 0.9247], ["O", 0.6537, 0.4781, 0.8877], ["O", 0.8855, 0.1706, 0.7375], ["O", 0.1847, 0.9302, 0.6441], ["O", 0.9441, 0.3789, 0.7724], ["Si", 0.2793, 0.3785, 0.7298], ["O", 0.5935, 0.333, 0.7033], ["O", 0.7522, 0.9748, 0.9159], ["O", 0.3906, 0.7929, 0.7275], ["Si", 0.236, 0.8385, 0.6618], ["O", 0.2593, 0.4898, 0.6441], ["O", 0.3607, 0.9358, 0.683], ["O", 0.5312, 0.307, 0.8282], ["O", 0.8347, 0.6728, 0.967], ["O", 0.1268, 0.8115, 0.5927], ["Sc", 0.1506, 0.3751, 0.8936], ["O", 0.987, 0.3224, 0.629], ["O", 0.093, 0.6132, 0.8432], ["O", 0.3281, 0.1599, 0.5931], ["Si", 0.0275, 0.7179, 0.8351], ["O", 0.1923, 0.1745, 0.9237], ["O", 0.3805, 0.3811, 0.8981], ["O", 0.8254, 0.5951, 0.6897], ["O", 0.1928, 0.323, 0.7013], ["Si", 0.5248, 0.7192, 0.8455], ["O", 0.616, 0.9846, 0.698], ["O", 0.7013, 0.1955, 0.6357], ["Si", 0.1898, 0.5397, 0.8355], ["O", 0.1505, 0.2136, 0.6463], ["O", 0.6558, 0.8211, 0.5901], ["O", 0.6729, 0.315, 0.5909], ["Si", 0.3023, 0.7448, 0.9026], ["O", 0.4377, 0.516, 0.7255], ["O", 0.169, 0.3124, 0.967], ["O", 0.107, 0.0062, 0.7613], ["O", 0.0768, 0.7828, 0.8051], ["Si", 0.157, 0.1825, 0.6812], ["Si", 0.86, 0.2844, 0.6508], ["Sc", 0.4393, 0.1289, 0.6979], ["O", 0.1567, 0.767, 0.7518], ["O", 0.434, 0.9147, 0.7732], ["Sc", 0.6695, 0.6665, 0.9497], ["O", 0.4656, 0.8342, 0.9158], ["O", 0.1796, 0.3362, 0.5955], ["O", 0.5059, 0.5039, 0.9668], ["Si", 0.5364, 0.5274, 0.8901], ["O", 0.1774, 0.501, 0.8033], ["O", 0.6276, 0.767, 0.8191], ["Si", 0.7362, 0.4728, 0.713], ["O", 0.3087, 0.8578, 0.8799], ["O", 0.688, 0.1772, 0.9248], ["O", 0.5992, 0.8413, 0.8693], ["O", 0.6523, 0.3215, 0.9659], ["O", 0.9384, 0.6588, 0.636], ["O", 0.0059, 0.0009, 0.5925], ["O", 0.8738, 0.195, 0.6749], ["Si", 0.5138, 0.6807, 0.6025], ["Si", 0.6722, 0.1718, 0.6034], ["O", 0.3106, 0.1656, 0.9692], ["O", 0.1747, 0.7148, 0.924], ["Si", 0.834, 0.2884, 0.7476], ["Sc", 0.8282, 0.0524, 0.7007], ["Si", 0.5929, 0.6352, 0.7365], ["O", 0.5769, 0.676, 0.7682], ["O", 0.2957, 0.1641, 0.6835], ["Si", 0.5103, 0.8178, 0.7046], ["O", 0.2891, 0.1007, 0.8821], ["O", 0.7009, 0.9697, 0.7811], ["Si", 0.1464, 0.3457, 0.628], ["O", 0.2944, 0.7521, 0.6425], ["O", 0.3645, 0.14, 0.7876], ["Si", 0.0967, 0.3839, 0.7796], ["O", 0.0239, 0.5332, 0.9666], ["O", 0.8067, 0.1586, 0.5905], ["O", 0.1932, 0.4214, 0.7519], ["O", 0.0987, 0.7073, 0.6786], ["Si", 0.3688, 0.659, 0.6512], ["O", 0.5086, 0.5325, 0.5917], ["O", 0.0081, 0.0467, 0.6916], ["O", 0.5834, 0.1103, 0.8085], ["Si", 0.259, 0.959, 0.8641], ["Si", 0.5955, 0.0439, 0.7798], ["Si", 0.5724, 0.1827, 0.9454], ["Si", 0.9392, 0.6014, 0.6668], ["Si", 0.8189, 0.1424, 0.9297], ["O", 0.5301, 0.5757, 0.858], ["Si", 0.2827, 0.1119, 0.7587], ["O", 0.7094, 0.5773, 0.7357], ["O", 0.5248, 0.0279, 0.5923], ["O", 0.9935, 0.5307, 0.5924], ["Si", 0.6815, 0.8072, 0.7879], ["O", 0.854, 0.6241, 0.8362], ["O", 0.8468, 0.8484, 0.7814], ["Sc", 0.1673, 0.0541, 0.6183], ["O", 0.9662, 0.2514, 0.9141], ["O", 0.836, 0.1513, 0.9635], ["O", 0.024, 0.0242, 0.9672], ["O", 0.8348, 0.4124, 0.7284], ["Sc", 0.0073, 0.787, 0.7705], ["O", 0.3649, 0.6738, 0.5909], ["O", 0.2745, 0.5861, 0.8952], ["O", 0.167, 0.824, 0.9692], ["Si", 0.4551, 0.1486, 0.8153], ["O", 0.6631, 0.8251, 0.9669], ["O", 0.3608, 0.6692, 0.8389], ["Si", 0.9769, 0.6661, 0.6044]]}, "structure_after_r2scan": {"lattice_angstrom": [[9.228, 5.328, 0.0], [-9.228, 5.328, 0.0], [0.0, 0.0, 49.067]], "sites_fractional": [["Si", 0.9989, 0.5039, 0.5595], ["Si", 0.1623, 0.8324, 0.5586], ["Si", 0.0016, 0.0009, 0.5597], ["Si", 0.1684, 0.3328, 0.5607], ["Si", 0.3377, 0.668, 0.5582], ["Si", 0.3335, 0.1672, 0.5596], ["Si", 0.5016, 0.5018, 0.5579], ["Si", 0.6687, 0.835, 0.5574], ["Si", 0.5031, 0.0034, 0.5587], ["Si", 0.6678, 0.333, 0.5576], ["Si", 0.832, 0.6676, 0.5566], ["Si", 0.8314, 0.1664, 0.5577], ["C", 0.1687, 0.6678, 0.5468], ["C", 0.3325, 0.9986, 0.547], ["C", 0.1676, 0.1687, 0.5464], ["C", 0.332, 0.4983, 0.5459], ["C", 0.5015, 0.8365, 0.5455], ["C", 0.5006, 0.3341, 0.5465], ["C", 0.667, 0.6677, 0.5447], ["C", 0.8353, 0.0015, 0.5461], ["C", 0.6665, 0.1672, 0.5442], ["C", 0.8333, 0.5001, 0.5452], ["C", 0.9997, 0.8347, 0.5449], ["C", 0.0019, 0.3362, 0.5479], ["Si", 0.1671, 0.6668, 0.5076], ["Si", 0.3328, 0.9993, 0.5078], ["Si", 0.1669, 0.1673, 0.5078], ["Si", 0.3324, 0.4988, 0.5075], ["Si", 0.5002, 0.8343, 0.5072], ["Si", 0.4998, 0.3334, 0.5075], ["Si", 0.6668, 0.6667, 0.5067], ["Si", 0.8338, 1.0, 0.5074], ["Si", 0.6663, 0.1664, 0.5067], ["Si", 0.8333, 0.4995, 0.507], ["Si", 0.0002, 0.8341, 0.507], ["Si", 0.0008, 0.3343, 0.508], ["C", 0.1667, 0.5, 0.4945], ["C", 0.3333, 0.8333, 0.4945], ["C", 0.1667, 1.0, 0.4945], ["C", 0.3333, 0.3333, 0.4945], ["C", 0.5, 0.6667, 0.4945], ["C", 0.5, 0.1667, 0.4945], ["C", 0.6667, 0.5, 0.4945], ["C", 0.8333, 0.8333, 0.4945], ["C", 0.6667, 1.0, 0.4945], ["C", 0.8333, 0.3333, 0.4945], ["C", 0.0, 0.6667, 0.4945], ["C", 0.0, 0.1667, 0.4945], ["Si", 0.1667, 0.5, 0.4559], ["Si", 0.3333, 0.8333, 0.4559], ["Si", 0.1667, 1.0, 0.4559], ["Si", 0.3333, 0.3333, 0.4559], ["Si", 0.5, 0.6667, 0.4559], ["Si", 0.5, 0.1667, 0.4559], ["Si", 0.6667, 0.5, 0.4559], ["Si", 0.8333, 0.8333, 0.4559], ["Si", 0.6667, 1.0, 0.4559], ["Si", 0.8333, 0.3333, 0.4559], ["Si", 0.0, 0.6667, 0.4559], ["Si", 0.0, 0.1667, 0.4559], ["C", 0.1667, 0.6667, 0.443], ["C", 0.3333, 0.0, 0.443], ["C", 0.1667, 0.1667, 0.443], ["C", 0.3333, 0.5, 0.443], ["C", 0.5, 0.8333, 0.443], ["C", 0.5, 0.3333, 0.443], ["C", 0.6667, 0.6667, 0.443], ["C", 0.8333, 0.0, 0.443], ["C", 0.6667, 0.1667, 0.443], ["C", 0.8333, 0.5, 0.443], ["C", 0.0, 0.8333, 0.443], ["C", 0.0, 0.3333, 0.443], ["Si", 0.1667, 0.6667, 0.4046], ["Si", 0.3333, 0.0, 0.4046], ["Si", 0.1667, 0.1667, 0.4046], ["Si", 0.3333, 0.5, 0.4046], ["Si", 0.5, 0.8333, 0.4046], ["Si", 0.5, 0.3333, 0.4046], ["Si", 0.6667, 0.6667, 0.4046], ["Si", 0.8333, 0.0, 0.4046], ["Si", 0.6667, 0.1667, 0.4046], ["Si", 0.8333, 0.5, 0.4046], ["Si", 0.0, 0.8333, 0.4046], ["Si", 0.0, 0.3333, 0.4046], ["C", 1.0, 0.5, 0.3918], ["C", 0.1667, 0.8333, 0.3918], ["C", 0.0, 0.0, 0.3918], ["C", 0.1667, 0.3333, 0.3918], ["C", 0.3333, 0.6667, 0.3918], ["C", 0.3333, 0.1667, 0.3918], ["C", 0.5, 0.5, 0.3918], ["C", 0.6667, 0.8333, 0.3918], ["C", 0.5, 1.0, 0.3918], ["C", 0.6667, 0.3333, 0.3918], ["C", 0.8333, 0.6667, 0.3918], ["C", 0.8333, 0.1667, 0.3918], ["Si", 1.0, 0.5, 0.3533], ["Si", 0.1667, 0.8333, 0.3533], ["Si", 0.0, 0.0, 0.3533], ["Si", 0.1667, 0.3333, 0.3533], ["Si", 0.3333, 0.6667, 0.3533], ["Si", 0.3333, 0.1667, 0.3533], ["Si", 0.5, 0.5, 0.3533], ["Si", 0.6667, 0.8333, 0.3533], ["Si", 0.5, 1.0, 0.3533], ["Si", 0.6667, 0.3333, 0.3533], ["Si", 0.8333, 0.6667, 0.3533], ["Si", 0.8333, 0.1667, 0.3533], ["C", 0.1667, 0.6667, 0.3404], ["C", 0.3333, 0.0, 0.3404], ["C", 0.1667, 0.1667, 0.3404], ["C", 0.3333, 0.5, 0.3404], ["C", 0.5, 0.8333, 0.3404], ["C", 0.5, 0.3333, 0.3404], ["C", 0.6667, 0.6667, 0.3404], ["C", 0.8333, 0.0, 0.3404], ["C", 0.6667, 0.1667, 0.3404], ["C", 0.8333, 0.5, 0.3404], ["C", 0.0, 0.8333, 0.3404], ["C", 0.0, 0.3333, 0.3404], ["H", 0.1667, 0.6667, 0.3186], ["H", 0.3333, 0.0, 0.3186], ["H", 0.1667, 0.1667, 0.3186], ["H", 0.3333, 0.5, 0.3186], ["H", 0.5, 0.8333, 0.3186], ["H", 0.5, 0.3333, 0.3186], ["H", 0.6667, 0.6667, 0.3186], ["H", 0.8333, 0.0, 0.3186], ["H", 0.6667, 0.1667, 0.3186], ["H", 0.8333, 0.5, 0.3186], ["H", 0.0, 0.8333, 0.3186], ["H", 0.0, 0.3333, 0.3186], ["Si", 0.0008, 0.5019, 0.9998], ["Si", 0.166, 0.8331, 0.002], ["Si", 0.0001, 0.9991, 0.0008], ["Si", 0.1669, 0.3318, 0.0001], ["Si", 0.3307, 0.6671, 0.0003], ["Si", 0.3306, 0.1656, 0.0022], ["Si", 0.4996, 0.4982, 0.9997], ["Si", 0.6649, 0.8313, 0.9998], ["Si", 0.499, 0.0037, 0.9989], ["Si", 0.6643, 0.3301, 0.9992], ["Si", 0.8346, 0.6665, 0.0], ["Si", 0.833, 0.1611, 0.9975], ["C", 0.1653, 0.6657, 0.0143], ["C", 0.3335, 0.0002, 0.0132], ["C", 0.1647, 0.1664, 0.0143], ["C", 0.3326, 0.5, 0.012], ["C", 0.4986, 0.8353, 0.0116], ["C", 0.4999, 0.3319, 0.0128], ["C", 0.6661, 0.6653, 0.0131], ["C", 0.8328, 0.9986, 0.0122], ["C", 0.6689, 0.1657, 0.0117], ["C", 0.8317, 0.4971, 0.0118], ["C", 0.9997, 0.8335, 0.0132], ["C", 0.9983, 0.3315, 0.0108], ["Si", 0.1663, 0.6662, 0.0519], ["Si", 0.3337, 0.9999, 0.0516], ["Si", 0.1661, 0.1666, 0.052], ["Si", 0.3331, 0.5, 0.051], ["Si", 0.4996, 0.834, 0.0508], ["Si", 0.5004, 0.3334, 0.0513], ["Si", 0.6666, 0.6663, 0.0512], ["Si", 0.8332, 0.9999, 0.051], ["Si", 0.6675, 0.1663, 0.0507], ["Si", 0.8327, 0.4991, 0.0509], ["Si", 0.9996, 0.8334, 0.0515], ["Si", 0.9992, 0.3326, 0.0506], ["C", 0.1667, 0.5, 0.064], ["C", 0.3333, 0.8333, 0.064], ["C", 0.1667, 1.0, 0.064], ["C", 0.3333, 0.3333, 0.064], ["C", 0.5, 0.6667, 0.064], ["C", 0.5, 0.1667, 0.064], ["C", 0.6667, 0.5, 0.064], ["C", 0.8333, 0.8333, 0.064], ["C", 0.6667, 1.0, 0.064], ["C", 0.8333, 0.3333, 0.064], ["C", 0.0, 0.6667, 0.064], ["C", 0.0, 0.1667, 0.064], ["Si", 0.1667, 0.5, 0.1026], ["Si", 0.3333, 0.8333, 0.1026], ["Si", 0.1667, 1.0, 0.1026], ["Si", 0.3333, 0.3333, 0.1026], ["Si", 0.5, 0.6667, 0.1026], ["Si", 0.5, 0.1667, 0.1026], ["Si", 0.6667, 0.5, 0.1026], ["Si", 0.8333, 0.8333, 0.1026], ["Si", 0.6667, 1.0, 0.1026], ["Si", 0.8333, 0.3333, 0.1026], ["Si", 0.0, 0.6667, 0.1026], ["Si", 0.0, 0.1667, 0.1026], ["C", 0.1667, 0.6667, 0.1155], ["C", 0.3333, 0.0, 0.1155], ["C", 0.1667, 0.1667, 0.1155], ["C", 0.3333, 0.5, 0.1155], ["C", 0.5, 0.8333, 0.1155], ["C", 0.5, 0.3333, 0.1155], ["C", 0.6667, 0.6667, 0.1155], ["C", 0.8333, 0.0, 0.1155], ["C", 0.6667, 0.1667, 0.1155], ["C", 0.8333, 0.5, 0.1155], ["C", 0.0, 0.8333, 0.1155], ["C", 0.0, 0.3333, 0.1155], ["Si", 0.1667, 0.6667, 0.154], ["Si", 0.3333, 0.0, 0.154], ["Si", 0.1667, 0.1667, 0.154], ["Si", 0.3333, 0.5, 0.154], ["Si", 0.5, 0.8333, 0.154], ["Si", 0.5, 0.3333, 0.154], ["Si", 0.6667, 0.6667, 0.154], ["Si", 0.8333, 0.0, 0.154], ["Si", 0.6667, 0.1667, 0.154], ["Si", 0.8333, 0.5, 0.154], ["Si", 0.0, 0.8333, 0.154], ["Si", 0.0, 0.3333, 0.154], ["C", 1.0, 0.5, 0.1667], ["C", 0.1667, 0.8333, 0.1667], ["C", 0.0, 0.0, 0.1667], ["C", 0.1667, 0.3333, 0.1667], ["C", 0.3333, 0.6667, 0.1667], ["C", 0.3333, 0.1667, 0.1667], ["C", 0.5, 0.5, 0.1667], ["C", 0.6667, 0.8333, 0.1667], ["C", 0.5, 1.0, 0.1667], ["C", 0.6667, 0.3333, 0.1667], ["C", 0.8333, 0.6667, 0.1667], ["C", 0.8333, 0.1667, 0.1667], ["Si", 1.0, 0.5, 0.2053], ["Si", 0.1667, 0.8333, 0.2053], ["Si", 0.0, 0.0, 0.2053], ["Si", 0.1667, 0.3333, 0.2053], ["Si", 0.3333, 0.6667, 0.2053], ["Si", 0.3333, 0.1667, 0.2053], ["Si", 0.5, 0.5, 0.2053], ["Si", 0.6667, 0.8333, 0.2053], ["Si", 0.5, 1.0, 0.2053], ["Si", 0.6667, 0.3333, 0.2053], ["Si", 0.8333, 0.6667, 0.2053], ["Si", 0.8333, 0.1667, 0.2053], ["C", 0.1667, 0.6667, 0.2181], ["C", 0.3333, 0.0, 0.2181], ["C", 0.1667, 0.1667, 0.2181], ["C", 0.3333, 0.5, 0.2181], ["C", 0.5, 0.8333, 0.2181], ["C", 0.5, 0.3333, 0.2181], ["C", 0.6667, 0.6667, 0.2181], ["C", 0.8333, 0.0, 0.2181], ["C", 0.6667, 0.1667, 0.2181], ["C", 0.8333, 0.5, 0.2181], ["C", 0.0, 0.8333, 0.2181], ["C", 0.0, 0.3333, 0.2181], ["H", 0.1667, 0.6667, 0.2399], ["H", 0.3333, 0.0, 0.2399], ["H", 0.1667, 0.1667, 0.2399], ["H", 0.3333, 0.5, 0.2399], ["H", 0.5, 0.8333, 0.2399], ["H", 0.5, 0.3333, 0.2399], ["H", 0.6667, 0.6667, 0.2399], ["H", 0.8333, 0.0, 0.2399], ["H", 0.6667, 0.1667, 0.2399], ["H", 0.8333, 0.5, 0.2399], ["H", 0.0, 0.8333, 0.2399], ["H", 0.0, 0.3333, 0.2399], ["Si", 0.169, 0.1615, 0.9564], ["Sc", 0.6766, 0.4494, 0.8501], ["O", 0.3006, 0.2178, 0.7436], ["O", 0.5149, 0.6746, 0.635], ["O", 0.5974, 0.661, 0.9091], ["O", 0.9369, 0.4541, 0.6532], ["O", 0.0643, 0.1868, 0.7886], ["O", 0.3594, 0.0082, 0.7387], ["O", 0.4987, 0.029, 0.9654], ["O", 0.1524, 0.3739, 0.856], ["Si", 0.3411, 0.8424, 0.7461], ["Si", 0.3369, 0.1908, 0.9072], ["O", 0.3582, 0.0067, 0.8368], ["Si", 0.1656, 0.6783, 0.9561], ["O", 0.6766, 0.1452, 0.758], ["O", 0.6414, 0.7389, 0.7198], ["Si", 0.6105, 0.8285, 0.9025], ["O", 0.3066, 0.6693, 0.967], ["O", 0.841, 0.6652, 0.5899], ["O", 0.0966, 0.831, 0.8546], ["O", 0.4186, 0.6474, 0.6838], ["Sc", 0.9535, 0.0289, 0.7657], ["O", 0.4588, 0.1838, 0.9245], ["O", 0.6576, 0.4559, 0.8906], ["O", 0.8949, 0.1425, 0.7373], ["O", 0.2254, 0.9378, 0.6439], ["O", 0.9504, 0.3433, 0.7739], ["Si", 0.2831, 0.3486, 0.73], ["O", 0.6101, 0.3131, 0.7044], ["O", 0.753, 0.961, 0.916], ["O", 0.4243, 0.7893, 0.7266], ["Si", 0.2617, 0.8383, 0.6624], ["O", 0.2462, 0.4718, 0.6438], ["O", 0.3856, 0.9284, 0.6844], ["O", 0.5457, 0.2857, 0.8282], ["O", 0.8362, 0.6698, 0.9671], ["O", 0.1289, 0.8158, 0.5928], ["Sc", 0.153, 0.3562, 0.8955], ["O", 0.9781, 0.2572, 0.634], ["O", 0.106, 0.5887, 0.843], ["O", 0.3305, 0.1594, 0.5923], ["Si", 0.0342, 0.6872, 0.8349], ["O", 0.1902, 0.1638, 0.9233], ["O", 0.3833, 0.3629, 0.8976], ["O", 0.8454, 0.5647, 0.6899], ["O", 0.1999, 0.3053, 0.701], ["Si", 0.5362, 0.6953, 0.846], ["O", 0.6402, 0.9282, 0.6899], ["O", 0.7059, 0.2003, 0.6358], ["Si", 0.2002, 0.5112, 0.8363], ["O", 0.1838, 0.2079, 0.6446], ["O", 0.6542, 0.8158, 0.5907], ["O", 0.6725, 0.3153, 0.5909], ["Si", 0.3037, 0.7279, 0.903], ["O", 0.4484, 0.4751, 0.7272], ["O", 0.1689, 0.3074, 0.9664], ["O", 0.1129, 0.9682, 0.7614], ["O", 0.0676, 0.7358, 0.8036], ["Si", 0.172, 0.1734, 0.6787], ["Si", 0.8635, 0.2817, 0.6513], ["Sc", 0.4467, 0.1155, 0.6994], ["O", 0.1722, 0.7394, 0.7505], ["O", 0.4405, 0.8859, 0.7738], ["Sc", 0.672, 0.6648, 0.9504], ["O", 0.4681, 0.8171, 0.9155], ["O", 0.174, 0.3323, 0.595], ["O", 0.5069, 0.5011, 0.9667], ["Si", 0.5425, 0.5085, 0.8914], ["O", 0.1855, 0.4647, 0.8043], ["O", 0.6407, 0.7435, 0.8197], ["Si", 0.7556, 0.4491, 0.7138], ["O", 0.3127, 0.8392, 0.8795], ["O", 0.6853, 0.1631, 0.9246], ["O", 0.6049, 0.8214, 0.8692], ["O", 0.6508, 0.3128, 0.9655], ["O", 0.952, 0.6803, 0.6366], ["O", 0.0107, 0.0009, 0.5924], ["O", 0.8464, 0.2231, 0.6816], ["Si", 0.5136, 0.6725, 0.6025], ["Si", 0.6736, 0.1736, 0.6034], ["O", 0.3101, 0.1614, 0.9689], ["O", 0.1771, 0.7056, 0.9239], ["Si", 0.8441, 0.2587, 0.7484], ["Sc", 0.8436, 0.0597, 0.6966], ["Si", 0.6017, 0.5981, 0.7381], ["O", 0.5841, 0.6396, 0.7697], ["O", 0.3015, 0.1463, 0.6854], ["Si", 0.5277, 0.7791, 0.7034], ["O", 0.2835, 0.0778, 0.8821], ["O", 0.7075, 0.9384, 0.7811], ["Si", 0.1468, 0.3232, 0.6276], ["O", 0.3123, 0.7426, 0.6444], ["O", 0.3734, 0.1181, 0.7879], ["Si", 0.1049, 0.3503, 0.7803], ["O", 0.0233, 0.5289, 0.9664], ["O", 0.8096, 0.1639, 0.5906], ["O", 0.2008, 0.3949, 0.7524], ["O", 0.1155, 0.7145, 0.6786], ["Si", 0.3695, 0.6339, 0.6521], ["O", 0.5085, 0.5263, 0.5911], ["O", 0.0108, 0.0442, 0.6848], ["O", 0.5911, 0.0842, 0.8083], ["Si", 0.2625, 0.9393, 0.8638], ["Si", 0.6028, 0.0138, 0.7801], ["Si", 0.5719, 0.1714, 0.9456], ["Si", 0.9619, 0.6041, 0.665], ["Si", 0.8161, 0.1287, 0.9303], ["O", 0.5445, 0.5552, 0.859], ["Si", 0.2872, 0.0805, 0.7593], ["O", 0.7277, 0.5521, 0.7368], ["O", 0.5275, 0.0284, 0.5924], ["O", 0.9951, 0.5326, 0.593], ["Si", 0.6908, 0.7768, 0.7883], ["O", 0.8617, 0.591, 0.8389], ["O", 0.8542, 0.8165, 0.7805], ["Sc", 0.175, 0.0325, 0.616], ["O", 0.9635, 0.2358, 0.9144], ["O", 0.8339, 0.1444, 0.9637], ["O", 0.023, 0.019, 0.967], ["O", 0.85, 0.3883, 0.7303], ["Sc", 0.0126, 0.7477, 0.7683], ["O", 0.3665, 0.67, 0.5912], ["O", 0.2736, 0.5681, 0.8961], ["O", 0.167, 0.8197, 0.9688], ["Si", 0.4658, 0.1267, 0.8154], ["O", 0.6631, 0.8228, 0.967], ["O", 0.3716, 0.6402, 0.8389], ["Si", 0.9788, 0.6687, 0.6046]]}, "definitions": "The barrier for holes is the channel's valence edge less the insulator's, and that for electrons is the insulator's conduction edge less the channel's. By our own rule, the glass's valence edge passes over one filled level for every 20 anions, which in oxides usually puts it 0.2 to 0.7 eV under the highest, and with nitrogen can put it further. Its conduction edge passes over up to as many empty levels that are spread over fewer than ten atoms.", "run_times": ["r²SCAN and HSE06 on the channel's crystal (8 atoms): 8 s on 16 vCPUs (Intel Xeon).", "melt, quench and vibrations of the glass with PET-MAD, 6 runs (116 atoms): 1,742 to 3,213 s each on 4 vCPUs (AMD EPYC, Intel Xeon).", "r²SCAN relaxation of the glass in the DFT code, 6 runs (116 atoms): 104 to 599 s each on 16 vCPUs (AMD EPYC, Intel Xeon).", "levels of the glass in the DFT code, once with HSE06 and twice with dielectric-dependent PBE0, 6 runs (116 atoms): 260 to 508 s each on 16 vCPUs (AMD EPYC, Intel Xeon).", "melt and quench of the insulator on the channel with PET-MAD, 10 runs (296 atoms): 792 to 1,860 s each on 16 vCPUs (AMD EPYC, Intel Xeon).", "r²SCAN relaxation of the stack in the DFT code, 10 runs (392 atoms): 234 to 524 s each on 16 vCPUs (AMD EPYC, Intel Xeon)."]}